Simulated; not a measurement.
{"formula": "Na4CdU3N8", "space_group": "R-3m", "property": "refractive index and optical absorption", "method": {"name": "r²SCAN by independent particles, moved to HSE06's gap, without excitons, local fields, phonons or spin–orbit coupling", "program": "dft", "known_error": "In our tests on 54 crystals with direct gaps over 1.2 eV, it missed the refractive index measured below the gap by 3% on average, while Abbe numbers were about a quarter too high, and absorption near the edge was often only half the measured."}, "notes": ["The onsets share the error of HSE06's gap. In our three tests on gaps that end in an empty f level, HSE06 without spin–orbit coupling lay 0 to 1.1 eV above the measured optical gap.", "Coordinates of k are in the reciprocal axes of the conventional cell.", "The remaining notes are on the crystal's structure and ground state.", "One of its competing phases is an azide, and r²SCAN makes azides too stable beside N₂. So an azide can seem stable though the real one would release energy by giving off N₂.", "In our tests against measurement, r²SCAN bound U₂N₃ too strongly, by 0.12 to 0.15 eV per atom, though it had UN's formation energy right.", "With spin–orbit coupling a gap in r²SCAN is usually too narrow, so it needn't be nearer the real one than the gap without."], "structure": {"cell": {"a": 6.901, "c": 16.82}, "sites": [["Na", "3a", 0, 0, 0], ["Na", "9e", 0.5, 0, 0], ["Cd", "3b", 0, 0, 0.5], ["U", "9d", 0.5, 0, 0.5], ["N", "6c", 0, 0, 0.23], ["N", "18h", 0.1482, 0.8518, 0.1037]], "relaxed_in": "r²SCAN", "starting_structure": "a calculated one from the Alexandria database"}, "values": {"refractive_index_at_long_wavelengths": 2.57, "electronic_permittivity": 6.59, "refractive_index_at_589_nm": 2.8, "refractive_index_at_589_nm_by_polarisation": {"across c": 3.01, "along c": 2.31}, "birefringence_at_long_wavelengths": 0.542, "birefringence_at_589_nm": 0.705, "abbe_number": null, "onset_of_direct_absorption_at_1_per_μm_eV": 2.45, "onset_above_band_gap_eV": 0.18, "onset_of_direct_absorption_at_10_per_μm_eV": 3.14, "direct_absorption_at_589_nm_per_μm": 0, "efficiency_of_an_ideal_solar_cell_0.5_μm_thick_by_direct_absorption_percent": 12.4}, "ground_state": {"method": "r²SCAN", "program": "dft", "energy_above_hull_meV_per_atom": 27, "magnetic_order": "none"}, "notes_on_the_results": {"notes": ["Every transition is moved up by 1.10 eV, which makes the least direct gap 2.40 eV, as in HSE06. The band gap in HSE06 is 2.27 eV, and without phonons nothing is absorbed between the two. The calculated cell is nearly 4 copies of a smaller one, whose bands it folds together, so the least direct gap here may be an indirect gap of that smaller cell.", "The transition across r²SCAN's least direct gap, at the zone-boundary point k = (0, 0.5, 1) in this cell's folded zone, is forbidden or nearly so: its Kane energy 2|p|²/m is under 0.01 eV. No transition at that point up to 3.0 eV higher has a mean Kane energy of 1 eV.", "Some polarisation reaches 1 per μm at 2.44 eV, and at 2.77 eV all of them do, a spread of 0.33 eV. By axis, it is first reached at 2.44 eV across c and 2.77 eV along c.", "Up to 9 eV, the mean ε₂, smoothed by 0.1 eV, has peaks of 7.6 at 4.3 eV, 8.0 at 6.2 eV and 5.6 at 8.7 eV.", "The mean index rises by 0.3091 from 656 to 486 nm, for an Abbe number of 5.8, which doesn't count, since the crystal absorbs at or near those wavelengths.", "Sunlight (AM1.5G) offers 9.4 mA/cm² above the band gap of 2.27 eV, of which a film 500 nm thick on a mirror, with no reflection at its front, absorbs 6.8 by direct transitions. With only the radiative loss of a perfect absorber with that gap, a film's efficiency would be 12.4%.", "With an empty 5f shell, the real absorption can begin far under HSE06's gap. UO₃'s begins about 1 eV under it (Wei et al., Chem. Sci. 16, 6744, 2025), and uranyl salts absorb from 2.5 eV (Skrodzki et al., Sci. Rep. 8, 11629, 2018), though our HSE06 gives UO₂F₂ a gap of 5.0 eV. If p, d or f levels of uranium form a band edge, spin–orbit coupling mixes them, which can brighten a weak or forbidden transition, though not one that parity forbids, and can shrink the spread between polarisations. r²SCAN misplaces the f levels of uranium, so the transitions from or to them are unreliable.", "Spin–orbit coupling, which is left out, narrows the band gap by 0.34 eV, and may move the onsets by as much. The absorption at 589 nm could then be much stronger. A solar cell's efficiency could be far from this one.", "The remaining notes are on the crystal's structure and ground state.", "At its size, the gap in r²SCAN is typically 20 to 40% too narrow, by our tests, and can be under half the real one."]}, "run_times": {"this_property": ["HSE06 single point (16 atoms, 4×4×4 k-mesh): 46 s on 16 vCPUs (Intel Xeon).", "r²SCAN single point with independent-particle optics (16 atoms, 4×4×4 k-mesh, 155 bands, k·p interpolation between the k-points): 92 s on 4 vCPUs (Intel Xeon).", "r²SCAN single point with independent-particle optics (16 atoms, 4×4×4 k-mesh, 1 k-point for the optics, 58 empty bands): 22 s on 4 vCPUs (Intel Xeon).", "Together these used 20 vCPU-minutes."]}}